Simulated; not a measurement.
{"formula": "CaZn4Ge3", "space_group": "P4/mmm", "property": "plasma frequency and Fermi velocity", "method": {"name": "r²SCAN", "program": "The DFT code and BoltzTraP2 26.3.1", "known_error": "In our tests on 28 metals, its plasma frequencies missed the measured ones by 13% in the median and were mostly too high, most of all in the magnets Fe and FeSn, at 1.7 and 2.6 times the measured."}, "notes": ["BoltzTraP2 interpolated the bands from 864 irreducible k-points. The sums over the Fermi surface are at 300 K, without spin–orbit coupling. The plasma frequency is Drude's, unscreened. All electrons are taken to have one mean free path λ, which isn't calculated. Correlations that make electrons heavier are left out."], "structure": {"cell": {"a": 4.308, "c": 8.021}, "sites": [["Ca", "1a", 0, 0, 0], ["Zn", "4i", 0, 0.5, 0.32], ["Ge", "1b", 0, 0, 0.5], ["Ge", "2h", 0.5, 0.5, 0.1539]], "relaxed_in": "r²SCAN", "starting_structure": "a calculated one from the Alexandria database"}, "values": {"plasma_frequency_eV": 3.1, "rms_fermi_velocity_1e5_m_per_s": 6.43, "resistivity_times_mean_free_path_1e-16_ohm_m2": 35.7, "lowest_plasma_frequency_eV": 2.83, "highest_plasma_frequency_eV": 3.23, "resistivity_times_mean_free_path_along_best_axis_1e-16_ohm_m2": 35.1, "resistivity_times_mean_free_path_along_worst_axis_1e-16_ohm_m2": 37.1}, "ground_state": {"method": "r²SCAN", "program": "dft", "energy_above_hull_meV_per_atom": 62, "magnetic_order": "none"}, "notes_on_the_results": {"notes": ["The plasma frequency is 3.23 eV in the ab plane and 2.83 along c, with a root mean square of 3.10. On their own k-mesh, these sums have 0.17 states per eV and atom at the Fermi level.", "The resistivity times λ is 35.1 × 10⁻¹⁶ Ω m² in the ab plane and 37.1 along c, with a harmonic mean of 35.7."]}, "run_times": {"this_property": ["r²SCAN single point with band energies, 2 runs (8 atoms, 294 k-points): 13 s (bands at 60 k-points) and 13 s (bands at 140 k-points) on 4 vCPUs (AMD EPYC).", "r²SCAN single point with band energies, 5 runs (8 atoms, 294 k-points): from 9 s (bands at 324 k-points) to 13 s (bands at 864 k-points) on 16 vCPUs (AMD EPYC), summing to 56 s.", "BoltzTraP2, band interpolation and Boltzmann transport, 4 runs (8 atoms): from 10 s (5 bands, 324 irreducible k-points) to 22 s (6 bands, 864 irreducible k-points) on 4 vCPUs (Intel Xeon), summing to 58 s.", "Together these used 21 vCPU-minutes."]}}